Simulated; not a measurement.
{"formula": "BaO", "space_group": "Fm-3m", "property": "the elastic constants, and the bulk, shear and Young's moduli, in HSE06", "method": {"name": "small strains in HSE06, starting from the crystal as relaxed in HSE06", "program": "dft", "run_in": "HSE06", "as_run": ["The DFT code strained the relaxed crystal in HSE06. Its stresses are corrected for a coarse k-mesh by runs of r²SCAN."], "in_general": "The crystal is relaxed in HSE06, with D3 dispersion if its ground state is in HSE06+D3 or has layers, chains or molecules, and strained slightly along each independent direction, in its magnetic order. Each cell's atoms are relaxed on a coarse k-mesh, and r²SCAN's change of stress on a fine one corrects for that, except in magnetic, correlated or nearly gapless insulators. The moduli are Hill's means at 0 K. The DFT code relaxes the crystal and each strained cell's atoms, and gives the stresses. Our own scripts combine them and fit the constants."}, "notes": ["The DFT code strained the relaxed crystal in HSE06. Its stresses are corrected for a coarse k-mesh by runs of r²SCAN."], "structure": {"cell": {"a": 5.532}, "sites": [["Ba", "4a", 0, 0, 0], ["O", "4b", 0.5, 0.5, 0.5]], "relaxed_in": "HSE06", "starting_structure": "a measured one from the Crystallography Open Database"}, "values": {"bulk_modulus_in_HSE06_in_GPa": 75, "shear_modulus_in_HSE06_in_GPa": 38, "Young's_modulus_in_HSE06_in_GPa": 97}, "notes_on_the_results": {"notes": ["Elastic constants in GPa (atoms relaxed under strains of about 1%): C₁₁ = 126, C₁₂ = 50.2, C₄₄ = 37.3.", "A polycrystal, by Hill's mean: bulk modulus 75.5 GPa, shear modulus 37.6 GPa, Young's modulus 96.7 GPa, Poisson's ratio 0.29.", "Held at the hybrid's lattice and not its own, and with its atoms relaxed, r²SCAN gives a bulk modulus of 78.2 GPa and a shear modulus of 37.7 GPa."]}, "run_times": {"this_calculation": ["r²SCAN relaxation in a fixed cell for the elastic constants, 3 runs (2 atoms, 432 k-points, 1 step): 1 to 21 s each on 4 vCPUs (Intel Xeon), summing to 24 s.", "HSE06 relaxation in a fixed cell for the elastic constants, 2 runs (2 atoms, 5×5×5 k-mesh, 1 step): 3 to 5 s each on 16 vCPUs (Intel Xeon).", "r²SCAN single point for the elastic constants, 4 runs (2 atoms): from 1 s (5×5×5 k-mesh) to 11 s (432 k-points) on 4 vCPUs (Intel Xeon), summing to 21 s.", "Together these used 5.1 vCPU-minutes."]}}